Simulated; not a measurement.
{"formula": "FrY5S8", "space_group": "C2/m", "property": "spin–orbit splittings at the band edges", "method": {"name": "r²SCAN with spin–orbit coupling", "program": "dft", "known_error": "In our tests on 11 semiconductors with no atom heavier than tellurium, r²SCAN's split-off energies were typically 5% under the measured ones (in Carrier and Wei, arXiv:cond-mat/0403409), while its gaps are usually too narrow, and its spin splittings have had only one test against measurement (Sakano et al., arXiv:1205.3005)."}, "notes": ["The bands, and so the gap, were made self-consistent with spin–orbit coupling, with no atom moved.", "The crystal has an inversion, which with time reversal keeps every level twofold, so no band's spins are split.", "Coordinates of k are in the reciprocal axes of the conventional cell.", "The remaining notes are on the crystal's structure and ground state.", "Nearly all the compounds of Fr from which the hull is built are copies of like elements' compounds, so a missing competing phase is likelier than usual.", "The gap in r²SCAN+rVV10 is typically 20 to 30% too narrow, by our tests."], "caution": "Some of these results are doubtful; see the notes after them.", "values": {"r²SCAN_gap_without_the_coupling_eV": 2.56, "r²SCAN_gap_with_the_coupling_eV": 2.54, "valence_top_at": "Γ", "conduction_bottom_at": "zone-boundary point k = (1, 0, 0)", "valence_spin_splitting_meV": 0, "valence_spin_splitting_coefficient_α_eV_Å": 0, "conduction_spin_splitting_meV": 0, "conduction_spin_splitting_coefficient_α_eV_Å": 0}, "structure": {"cell": {"a": 20.298, "b": 3.988, "c": 9.646, "beta": 103.56}, "sites": [["Fr", "2a", 0, 0, 0], ["Y", "2d", 0, 0.5, 0.5], ["Y", "4i", 0.1568, 0, 0.4491], ["Y", "4i", 0.2015, 0, 0.8408], ["S", "4i", 0.078, 0, 0.6459], ["S", "4i", 0.2725, 0, 0.3546], ["S", "4i", 0.3293, 0, 0.0032], ["S", "4i", 0.4169, 0, 0.6866]], "relaxed_in": "r²SCAN+rVV10", "starting_structure": "a guess, made by putting other elements into another crystal's structure, with its cell estimated from like compounds, by learned potentials and a fit to DFT's volumes"}, "ground_state": {"method": "r²SCAN+rVV10", "program": "dft", "energy_above_hull_meV_per_atom": 4, "magnetic_order": "none"}, "notes_on_the_results": {"notes": ["Without the coupling, the valence edge at Γ has three levels within 86 meV. With it, the second pair of levels there lies 36 meV lower than the first, and the third 148 meV lower. The closest fit to one threefold level has a split-off energy of 112 meV. That doesn't count as a value, since without the coupling another level lies only 240 meV beyond them, and may be among those pairs.", "Without the coupling, the conduction edge isn't a threefold level that lies clear of the other bands, so it gets no split-off energy."]}, "run_times": {"this_property": ["r²SCAN single point (14 atoms, 24 k-points): 11 s on 4 vCPUs (Intel Xeon).", "r²SCAN single point (14 atoms, 120 k-points): 20 s on 16 vCPUs (Intel Xeon).", "r²SCAN single point with band energies (14 atoms, 24 k-points, bands at 76 k-points): 11 s on 16 vCPUs (AMD EPYC).", "r²SCAN single point with band energies, 2 runs (14 atoms, 24 k-points): 21 s (bands at 20 k-points) and 24 s (bands at 32 k-points) on 4 vCPUs (Intel Xeon).", "r²SCAN+SOC single point with band energies (14 atoms, 24 k-points, with a search for the band edges over many further k-points): 4.5 min on 16 vCPUs (AMD EPYC).", "Together these used 84 vCPU-minutes."]}}